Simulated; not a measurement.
{"formula": "Y2ScCu2", "space_group": "P4/mbm", "property": "electric field gradients and quadrupole couplings", "method": {"name": "r²SCAN", "program": "dft", "known_error": "In our tests on 74 crystals, none a known magnet or with a U, 83 quadrupole couplings lay typically 10% from the measured ones, but small ones can be far off, and in four salts with nearly degenerate d orbitals Fe's Mössbauer splittings were mostly 1.6 to 3 times too large."}, "notes": ["The gradients are for atoms at rest. Vzz is the tensor's principal value of largest size. A coupling is the size of eQVzz/h, for the isotope's tabulated quadrupole moment Q (Stone, IAEA, INDC(NDS)-0833, 2021).", "The gradients are those of the magnetic state, whose order, uneven filling of the orbitals or slight distortion can give a site a gradient or an asymmetry that the structure's symmetry forbids. Where it makes a site's atoms differ, the largest is given. An NQR line leaves out the hyperfine field of that order, which would split it.", "The remaining notes are on the crystal's structure and ground state.", "r²SCAN can give a metal moments that are too large, or that the real one lacks, and can choose the wrong order."], "caution": "Some of these results are doubtful; see the notes after them.", "structure": {"cell": {"a": 7.707, "c": 3.74}, "sites": [["Y", "4g", 0.1672, 0.6672, 0], ["Sc", "2b", 0, 0, 0.5], ["Cu", "4h", 0.3752, 0.8752, 0.5]], "relaxed_in": "r²SCAN", "starting_structure": "a calculated one from the Alexandria database"}, "values": {"sites": {"Y": {"Vzz_1e21_V_per_m2": 2.25, "asymmetry": 0.81}, "Sc": {"Vzz_1e21_V_per_m2": 1.27, "asymmetry": 0.0, "isotope": "45Sc", "quadrupole_coupling_size_MHz": 6.77, "highest_NQR_line_MHz": 1.45}, "Cu": {"Vzz_1e21_V_per_m2": 4.35, "asymmetry": 0.41, "Vzz_axis": "along c", "isotope": "63Cu", "quadrupole_coupling_size_MHz": 23.1, "highest_NQR_line_MHz": 11.9}}}, "ground_state": {"method": "r²SCAN", "program": "dft", "energy_above_hull_meV_per_atom": 69, "magnetic_order": "ferromagnetic", "kind_of_order_is_decided_in_this_method": false}, "notes_on_the_results": {"notes": ["By Löwdin's projections, Cu's d orbitals hold 9.69 electrons, and dxy + dx²−y² − (dxz + dyz)/2 − dz² is −0.01, with z along the axis of Vzz. These counts move charge from anions to cations, so they compare only between sites with like neighbours, and to about 0.03 electron. A positive imbalance makes Vzz more positive, but uneven p orbitals, which aren't counted, often outweigh it.", "At Y and Sc, a coarser mesh of k-points may change the gradient by up to a quarter, or by 0.04 × 10²¹ V/m² where it is small.", "Where the asymmetry is near 1, Vzz's sign and axis say little.", "The remaining notes are on the crystal's structure and ground state.", "Started from a learned potential's guess instead, DFT relaxes the crystal into another form, with space group P4/mbm and 22.05 Å³ per atom, which is 17 meV per atom lower, and which the energy above the hull doesn't count."]}, "run_times": {"this_property": ["r²SCAN single point with electric field gradients, 2 runs (10 atoms, spin-polarised): 70 s (882 k-points) and 79 s (1,782 k-points) on 16 vCPUs.", "r²SCAN single point (10 atoms, 400 k-points, spin-polarised): 31 s on 16 vCPUs (AMD EPYC).", "Together these used 48 vCPU-minutes."]}}